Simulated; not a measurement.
{"formula": "Ba12P6N", "space_group": "R-3", "property": "electric field gradients and quadrupole couplings", "method": {"name": "r²SCAN+rVV10", "program": "dft", "known_error": "In our tests on 74 crystals, none a known magnet or with a U, 83 quadrupole couplings lay typically 10% from the measured ones, but small ones can be far off, and in four salts with nearly degenerate d orbitals Fe's Mössbauer splittings were mostly 1.6 to 3 times too large."}, "notes": ["The gradients are for atoms at rest. Vzz is the tensor's principal value of largest size. A coupling is the size of eQVzz/h, for the isotope's tabulated quadrupole moment Q (Stone, IAEA, INDC(NDS)-0833, 2021). A site's number counts its element's sites in the structure's order.", "The gradients are those of the magnetic state, whose order, uneven filling of the orbitals or slight distortion can give a site a gradient or an asymmetry that the structure's symmetry forbids. Where it makes a site's atoms differ, the largest is given. An NQR line leaves out the hyperfine field of that order, which would split it."], "caution": "Some of these results are doubtful; see the notes after them.", "values": {"sites": {"Ba1": {"Vzz_1e21_V_per_m2": 7.8, "asymmetry": 0.48, "isotope": "137Ba", "quadrupole_coupling_size_MHz": 44.5, "highest_NQR_line_MHz": 23.1}, "Ba2": {"Vzz_1e21_V_per_m2": -10.1, "asymmetry": 0.5, "isotope": "137Ba", "quadrupole_coupling_size_MHz": 57.4, "highest_NQR_line_MHz": 29.8}, "P": {"Vzz_1e21_V_per_m2": -1.25, "asymmetry": 0.67}, "N": {"Vzz_1e21_V_per_m2": 1.27, "asymmetry": 0.0, "Vzz_axis": "along c", "isotope": "14N", "quadrupole_coupling_size_MHz": 0.627, "highest_NQR_line_MHz": 0.47}}}, "structure": {"cell": {"a": 13.687, "c": 13.222}, "sites": [["Ba", "18f", 0.0366, 0.2186, 0.4048], ["Ba", "18f", 0.0478, 0.1973, 0.8928], ["P", "18f", 0.054, 0.2695, 0.6567], ["N", "3a", 0, 0, 0]], "relaxed_in": "r²SCAN+rVV10", "starting_structure": "a calculated one from the Alexandria database"}, "ground_state": {"method": "r²SCAN+rVV10", "program": "dft", "energy_above_hull_meV_per_atom": 69, "magnetic_order": "ferromagnetic", "kind_of_order_is_decided_in_this_method": false}, "notes_on_the_results": {"notes": ["By Löwdin's projections, N's p orbital along the axis of Vzz holds 1.37 electrons, and the two across it 1.40 each on average. These counts move charge from anions to cations, so they compare only between sites with like neighbours, and to about 0.03 electron. In our tests an imbalance of under 0.2 electron followed the gradient poorly.", "At Ba1, Ba2 and P, a coarser mesh of k-points may change the gradient by up to a quarter, or by 0.04 × 10²¹ V/m² where it is small.", "The remaining notes are on the crystal's structure and ground state.", "The magnetic order is undecided, since the lowest states are too close to rank with confidence. DFT often gives a metal weak moments that the real one lacks, so this one's may not be real."]}, "run_times": {"this_property": ["r²SCAN+rVV10 single point with electric field gradients, 2 runs (19 atoms, spin-polarised): 1.9 min (162 k-points) and 2.7 min (275 k-points) on 16 vCPUs (Intel Xeon).", "r²SCAN+rVV10 single point (19 atoms, 162 k-points, spin-polarised): 1.8 min on 16 vCPUs (Intel Xeon).", "Together these used 1.7 vCPU-hours."]}}